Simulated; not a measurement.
{"step": "Al(CH3)3Cl* + MoO2Cl* → Al(CH3)2Cl* + MoO2(CH3)Cl*", "face": "Mo(111)", "about": "Part of a network of reactions for the thermal atomic layer deposition of Mo on itself. The slab was cut from the crystal at rev-vdW-DF2's lattice (a = 3.149 Å), and is 9.7 Å thick, with its lowest 50% of atoms held. In rev-vdW-DF2 its surface energy is 8% above that of the lowest face that was tried, (110). In rev-vdW-DF2's tests of this slab with Cl, CO and an adatom, a finer k-mesh than the energies' moved an energy of adsorption by up to 0.03 eV (1.5%), a wider cell (where the site was the same) by 0.010 eV (0.6%), and more held layers by 0.06 eV (3.7%), where the percentages are of those energies' mean size.", "method": "Plane-wave PAW DFT in our DFT code. rev-vdW-DF2 made the structures and vibrations, from starts that learned potentials proposed, and r²SCAN+rVV10, optB88-vdW and RPBE are single points on those structures. optB88-vdW is close kin to rev-vdW-DF2, so their agreement shows little, and RPBE has no dispersion, so it binds large fragments too weakly. A star marks what is adsorbed. Each fragment is alone in its cell on a clean face, where a film that grows is crowded and rough. Energies are electronic, with no zero-point energy unless they say so. The slab is Mo84, with its lowest 42 atoms held, in a cell of 1.20 nm² by 30 Å, with a dipole correction. Its k-mesh is 2×2 shifted for structures and 3×3 shifted for energies, which are extrapolated from a Gaussian smearing of 0.2 eV. Each energy had a search for lower electronic states. rev-vdW-DF2's also tested for a magnet, and the other methods have spin only where it found one. Wavenumbers are with the slab held still, so by the reduced mass the stretch of a bond to one of its atoms is too low, by up to about half where that atom is much the lighter. Reactants and products are each at their lowest found, and apart, from runs that aren't among those timed here. For a metal complex that any cycle doses, a whole silane, H2, O2, O3 and N2O, that is only among the forms in which it lands from the gas. Atoms count as bonded within 1.22 times the sum of their covalent radii plus 0.1 Å, and hollows of different stacking aren't told apart.", "search": "The learned potential PET-MAD began 36 scans and 80 guesses with the bonds half made, and refined the lowest, which it also tried at 24 other places. Another learned potential climbed from 32 copies of the lowest tops. A second search began from a low pose of Al(CH3)3Cl* that DFT had relaxed. DFT tried 3 of the lowest paths, and a lower one may exist. Moves between sites and conformers are taken to be faster than the step. One calculator jumped between all these structures, which is the likely cause of any warning on its trajectory's energy.", "known_errors": ["Against 15 barriers of small molecules on Ru, Rh, Ir and NiAl, derived from measurements (three are those of functionals that match molecular beams, one of them RPBE), the mean absolute error was 0.41 eV (46% of the mean size) in rev-vdW-DF2, 0.50 (55%) in r²SCAN+rVV10, 0.35 (39%) in optB88-vdW and 0.16 (18%) in RPBE. On average rev-vdW-DF2 put the 7 from the gas 0.56 eV (77%) too low, the 5 splittings on the surface 0.29 eV (31%) too low and the 3 recombinations 0.28 eV (22%) too high. In rev-vdW-DF2, 29 differences between them of over 0.2 eV (0.87 on average) were 58% off, and 86% had the right sign. So rev-vdW-DF2 missed our pass mark (0.2 eV and 25%, with differences under 50% off and 85% right in sign). RPBE met it. Trends between faces are barely tested. No measured case had a halogen, a precursor or a large ligand, or was on Mo or a silicide.", "In all 26 whole reactions that were checked against tabulated enthalpies (of metal halides, carbonyls and RuO₄), all four methods put the way from the gaseous precursor to the film too far uphill, by a mean 1.6 to 1.9 eV a molecule (47% to 57% of the mean size). Their spread doesn't show this error, and how it's shared among the steps is unknown.", "A random 162 steps were searched again on PET-MAD alone, about three times as hard and from another seed. In rev-vdW-DF2 its top was over 0.1 eV lower (about 14% of a typical barrier) in 24, and that much higher in 11. Only 10 of the lower ones were converged saddles that lead to the products, and those were at most 0.5 eV lower.", "As a test of the program alone, VASP made r²SCAN+rVV10 single points on the same structures for 1099 steps of smaller fragments without spin. Its barriers differed from our DFT code's by a mean 0.004 eV (0.6% of their mean size), and by at most 0.03."], "outcome": "On the lowest proposed path DFT couldn't converge this step's saddle, so the barrier is only an estimate, which may be too high or too low. The top is no stationary point: DFT relaxed it with its reacting coordinates held where PET-MAD's path was highest, and with springs on any other bond within the adsorbate that was about to part. ", "reaction_energy_eV": {"rev-vdW-DF2": -1.17, "r²SCAN+rVV10": -1.35, "optB88-vdW": -1.0, "RPBE": -0.95, "range": "0.40 eV, 36% of their mean size (0.35 eV without RPBE)", "signs": "agree"}, "in_rev-vdW-DF2": {"apart": {"Al(CH3)3Cl*": "Al to 3 Mo; C to 1 Mo (×2); H to 1 Mo; Cl to 1 Mo", "MoO2Cl*": "Mo to 7 Mo; Cl to 1 Mo; O to 2 Mo (×2)", "Al(CH3)2Cl*": "Al to 7 Mo; C to 1 Mo (×2); Cl to 1 Mo", "MoO2(CH3)Cl*": "Mo to 7 Mo; C to 2 Mo; Cl to 1 Mo; O to 2 Mo (×2)"}, "at_the_top": {"bonds_to_the_slab_Å": {"Al1–Mo(s)": [2.75, 2.78, 3.26], "C6–Mo(s)": [2.18], "C10–Mo(s)": [2.25], "Cl14–Mo(s)": [2.62], "Mo15–Mo(s)": [2.57, 2.69, 2.83, 2.94, 3.04, 3.06, 3.29], "Cl16–Mo(s)": [2.45], "O17–Mo(s)": [2.08, 2.16], "O18–Mo(s)": [2.06, 2.13]}, "own_bonds_Å": {"Al1–C2": 1.98, "Al1–C10": 2.14, "Al1–Cl14": 2.32, "Mo15–Cl16": 2.5, "Mo15–O17": 1.92, "Mo15–O18": 1.94}, "bader_charge_e": -2.31, "bader_charges_e": {"Al1": 1.78, "C2": -0.7, "C6": -0.4, "C10": -0.73, "Cl14": -0.75, "Mo15": 1.06, "Cl16": -0.57, "O17": -1.06, "O18": -1.05}, "work_function_eV": {"clean": 4.27, "with_it": 4.61}, "d_band_centre_of_the_bonded_atoms_when_clean_eV": -0.16, "largest_move_of_a_slab_atom_Å": 0.2, "wavenumbers_cm-1": "82i 57 64 72 91 105 112 130 133 141 156 169 172 178 196 208 212 251 272 276 304 304 320 367 393 407 413 478 521 533 549 579 582 611 657 689 1095 1160 1171 1334 1340 1359 1365 1396 1419 2712 2782 2927 2931 2969 2981 3004 3046 3071"}}, "notes": ["Another path has a saddle in rev-vdW-DF2, at +0.67 eV from this top.", "Past the top further bonds part, to give Al(CH3)2Cl* + MoO2(CH3)* + Cl*, so the path doesn't end at the equation's products, and any backward rate follows only from detailed balance."], "run_times": ["a search for a fragment's poses with the learned potential PET-MAD (98 atoms): 675 s on 16 vCPUs (Intel Xeon).", "a search for a step's saddles with the learned potential PET-MAD, 2 runs (102 atoms): 5,062 to 6,275 s each on 16 vCPUs (AMD EPYC, Intel Xeon).", "rev-vdW-DF2 search for a saddle and its ends in our DFT code, with the learned potential PET-MAD choosing the steps, 3 runs (102 atoms): 1,402 to 6,069 s each on 16 vCPUs (AMD EPYC, Intel Xeon).", "rev-vdW-DF2 relaxation of a slab in our DFT code (84 atoms): 71 s on 16 vCPUs (Intel Xeon).", "rev-vdW-DF2 single point on a slab in our DFT code, with a search for lower electronic states, 3 runs (84 to 102 atoms): 34 to 1,147 s each on 16 vCPUs (AMD EPYC).", "r²SCAN+rVV10 single point on a slab in our DFT code, with a search for lower electronic states, 2 runs (84 to 102 atoms): 339 to 529 s each on 16 vCPUs (AMD EPYC, Intel Xeon).", "optB88-vdW single point on a slab in our DFT code, with a search for lower electronic states, 2 runs (84 to 102 atoms): 173 to 317 s each on 16 vCPUs (AMD EPYC, Intel Xeon).", "RPBE single point on a slab in our DFT code, with a search for lower electronic states, 2 runs (84 to 102 atoms): 67 to 118 s each on 16 vCPUs (AMD EPYC, Intel Xeon).", "searches for saddles and their ends with a learned potential, and not DFT (102 atoms): 40 s on one shared H100.", "rev-vdW-DF2 force constants of an adsorbate by finite differences in our DFT code, 3 runs (102 atoms): 1,707 to 2,859 s each on 16 vCPUs (AMD EPYC, Intel Xeon)."]}